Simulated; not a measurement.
{"formula": "LaAuZn2Ge", "space_group": "I4mm", "property": "orbital make-up of the electronic states", "method": {"name": "r²SCAN, with Löwdin's projections of the states", "program": "our DFT code", "known_error": "In our tests on 61 crystals, our DFT code and VASP agreed within 0.05 eV on a centre and 1 point on a share nine times in ten, but another choice of orbitals often changes a share by 10 to 60% of itself, and typically moves a centre by 0.1 eV, or by 0.3 for an early metal's d and 0.7 for a metal's p."}, "notes": ["Our DFT code projects the states on free atoms' orbitals, made orthogonal by Löwdin's method, and our own script averages over energy, so counts and shares are approximate.", "A shell's centre is the mean energy of the middle 80% of its filled states, over all its element's atoms, and its marks are the means around their 10% and 90% points. Its count includes its share of the bonds, so a formally empty shell has one too.", "In our tests against measurement (in arXiv:1505.05245 and arXiv:2007.11150), r²SCAN put the d states of Zn and Cd 1.6 to 3.2 eV too high.", "Energies are from the Fermi level, and states are counted down to −12 eV, or −17 for La 5d, Zn 3d, Ge 4s and Ge 4p. A shell may have gaps between its marks, so its centre is a mean and needn't be a level. Weight in a distant band can pull a mark far out, and the centre too.", "Densities of states are of both spins, and are converged to about 5%, except beside narrow peaks and in dips. Those at the Fermi level are averaged over about 0.1 eV, so beside a steep edge they take in its tail.", "The rest of the states lies in shells that aren't named, such as most elements' outer s, or in no orbital, as between the atoms. Most metals' empty p shells aren't projected on, so their neighbours' counts and shares take in part of that weight.", "The d shell of La is wide enough to take in part of the neighbours' states, so its weight in the filled states and at the Fermi level can be too high.", "The f shell of La is empty in the free atom, so its count is mixed in from other states, and its weight in the filled states and at the Fermi level depends much on the projection.", "These states are calculated without spin–orbit coupling, which would split Au 5d."], "values": {"filled_shells": {"La 5d": {"electrons_per_atom": 2.4, "centre_eV": -2.6, "lower_mark_eV": -7.5, "upper_mark_eV": -0.3}, "La 4f": {"electrons_per_atom": 0.2, "centre_eV": -1.88, "lower_mark_eV": -5.7, "upper_mark_eV": -0.2}, "Au 5d": {"electrons_per_atom": 9.6, "centre_eV": -5.1, "lower_mark_eV": -6.6, "upper_mark_eV": -4.0}, "Zn 3d": {"electrons_per_atom": 10.0, "centre_eV": -7.51, "lower_mark_eV": -7.8, "upper_mark_eV": -6.9}, "Ge 4s": {"electrons_per_atom": 1.5, "centre_eV": -8.78, "lower_mark_eV": -10.2, "upper_mark_eV": -3.5}, "Ge 4p": {"electrons_per_atom": 3.5, "centre_eV": -2.89, "lower_mark_eV": -6.4, "upper_mark_eV": -1.0}}, "states_at_the_fermi_level_per_eV_per_atom": 0.41, "mean_states_per_eV_per_atom_in_ranges_from_the_fermi_level": {"−1.5 to 0 eV": 0.43, "−0.3 to 0 eV": 0.38, "0 to 0.3 eV": 0.39, "0 to 1.5 eV": 0.4}, "shares_at_the_fermi_level_percent": {"La 5d": 43, "Ge 4p": 11, "La 4f": 5, "Au 5d": 4, "Ge 4s": 1, "Zn 3d": 1, "the rest": 34}, "states_at_the_fermi_level_per_eV_per_atom_of_its_element": {"La 5d": 0.88, "La 4f": 0.11, "Au 5d": 0.075, "Zn 3d": 0.008, "Ge 4s": 0.029, "Ge 4p": 0.23}}, "structure": {"cell": {"a": 4.264, "c": 11.091}, "sites": [["La", "2a", 0, 0, 0], ["Au", "2a", 0, 0, 0.3712], ["Zn", "4b", 0, 0.5, 0.2389], ["Ge", "2a", 0, 0, 0.6027]], "relaxed_in": "r²SCAN", "starting_structure": "a guess, made by putting other elements into another crystal's structure, and relaxing or resizing it with learned potentials"}, "ground_state": {"method": "r²SCAN", "program": "our DFT code", "energy_above_hull_meV_per_atom": 0, "magnetic_order": "none"}, "notes_on_the_results": {"notes": ["Within 1.5 eV of the Fermi level the density of states, per eV and atom and averaged over about 0.1 eV, is highest (0.79) at +1.45 eV. Within 1.5 eV of the Fermi level it is lowest (0.23) at +0.75 eV."]}, "run_times": {"this_property": ["Our DFT code, r²SCAN single point with density of states (5 atoms, 9×9×9 k-mesh, 17×17×17 k-mesh for the density of states): 62 s on 4 vCPUs (AMD EPYC)."]}}